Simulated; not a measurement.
{"formula": "TlAg2F6", "space_group": "P2_1/c", "property": "band gap", "method": {"name": "HSE06, without phonons or spin–orbit coupling", "program": "dft", "known_error": "In our tests HSE06 and r²SCAN disagreed on which magnets are half-metals, as on Co₂MnSi and Co₂FeSi, and we have no test of one spin's gap against measurement."}, "notes": ["HSE06 exaggerates a metal's splitting of the spins, and can make a half-metal of one that really has no such gap, or no moments.", "The calculation keeps the crystal's symmetry, so it could miss a gap that needs orbitals or charges to order, or atoms to pair.", "The remaining notes are on the crystal's structure and ground state.", "Without a U, r²SCAN can turn an insulating oxide or halide with moments into a metal.", "r²SCAN can give a metal moments that are too large, or that the real one lacks, and can choose the wrong order."], "caution": "The crystal's structure or ground state is in some doubt; see the notes after the results.", "structure": {"cell": {"a": 5.99, "b": 4.952, "c": 11.391, "beta": 119.31}, "sites": [["Tl", "2a", 0, 0, 0], ["Ag", "4e", 0.3157, 0.0414, 0.8181], ["F", "4e", 0.0094, 0.2566, 0.849], ["F", "4e", 0.2909, 0.7091, 0.4759], ["F", "4e", 0.3451, 0.1887, 0.1737]], "relaxed_in": "r²SCAN", "starting_structure": "a calculated one from the Alexandria database"}, "values": {"band_gap_eV": 0.0, "gap_of_one_spin_eV": 3.01, "sizes_of_the_largest_moments_within_atomic_spheres_μB": {"Ag": 0.34}}, "ground_state": {"method": "r²SCAN", "program": "dft", "energy_above_hull_meV_per_atom": 64, "band_gap_eV": 0.0, "band_gap_with_spin_orbit_eV": 0.0, "magnetic_order": "ferromagnetic", "kind_of_order_is_decided_in_this_method": false}, "notes_on_the_results": {"notes": ["The valence and conduction bands overlap, by at least 0.05 eV.", "It is a half-metal in HSE06: the majority spin has a gap of 3.01 eV, with the Fermi level about 1.3 eV above the gap's lower edge.", "In r²SCAN it is a half-metal too.", "The remaining notes are on the crystal's structure and ground state.", "The magnetic order is undecided, since the lowest states are too close to rank with confidence."]}, "run_times": {"this_property": ["HSE06 single point with band energies (18 atoms, 64 k-points, bands at 8 k-points, spin-polarised): 97 s on 16 vCPUs (Intel Xeon).", "HSE06 single point with band energies (18 atoms, 64 k-points, bands at 8 k-points, spin-polarised): 1.7 min on 32 vCPUs (Intel Xeon).", "PBEsol+U single point, 2 runs (18 atoms, 8 k-points, spin-polarised): 8 to 10 s each on 4 vCPUs (Intel Xeon).", "PBEsol+U search for the lowest filling of the orbitals (18 atoms, 8 k-points, spin-polarised, light settings): 84 s on 4 vCPUs (Intel Xeon).", "Together these used 87 vCPU-minutes."]}}